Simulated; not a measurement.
{"formula": "SrSiS3", "space_group": "P2_1/c", "property": "refractive index and optical absorption", "method": {"name": "r²SCAN+rVV10 by independent particles, moved to HSE06's gap, without excitons, local fields, phonons or spin–orbit coupling", "program": "dft", "known_error": "In our tests on 54 crystals with direct gaps over 1.2 eV, it missed the refractive index measured below the gap by 3% on average, while Abbe numbers were about a quarter too high, and absorption near the edge was often only half the measured."}, "notes": ["The remaining notes are on the crystal's structure and ground state.", "The gap in r²SCAN+rVV10 is typically 20 to 30% too narrow, by our tests."], "caution": "The crystal's structure or ground state is in some doubt; see the notes after the results.", "structure": {"cell": {"a": 5.857, "b": 8.29, "c": 11.745, "beta": 109.4}, "sites": [["Sr", "4e", 0.1456, 0.1698, 0.1891], ["Si", "4e", 0.1143, 0.6077, 0.0975], ["S", "4e", 0.0409, 0.1667, 0.9109], ["S", "4e", 0.1954, 0.5614, 0.9341], ["S", "4e", 0.3634, 0.5331, 0.2582]], "relaxed_in": "r²SCAN+rVV10", "starting_structure": "a calculated one from the Alexandria database"}, "values": {"refractive_index_at_long_wavelengths": 2.04, "electronic_permittivity": 4.18, "refractive_index_at_589_nm": 2.11, "refractive_index_at_589_nm_by_polarisation": {"along a": 2.04, "along b": 2.13, "perpendicular to the ab plane": 2.15}, "birefringence_at_long_wavelengths": 0.089, "birefringence_at_589_nm": 0.102, "abbe_number": 23, "onset_of_direct_absorption_at_1_per_μm_eV": 4.34, "onset_above_band_gap_eV": 0.18, "onset_of_direct_absorption_at_10_per_μm_eV": 4.74, "direct_absorption_at_589_nm_per_μm": 0, "efficiency_of_an_ideal_solar_cell_0.5_μm_thick_by_direct_absorption_percent": 0.0}, "ground_state": {"method": "r²SCAN+rVV10", "program": "dft", "energy_above_hull_meV_per_atom": 91, "magnetic_order": "none"}, "notes_on_the_results": {"notes": ["Every transition is moved up by 0.71 eV, which makes the least direct gap 4.30 eV, as in HSE06. The band gap in HSE06 is 4.16 eV, and without phonons nothing is absorbed between the two.", "The transition across r²SCAN+rVV10's least direct gap, at Γ, is weak: its Kane energy 2|p|²/m is 0.07 eV, as a mean over polarisations. The first transition at that point whose mean Kane energy is 1 eV or more lies 0.75 eV higher.", "Some polarisation reaches 1 per μm at 4.31 eV, and at 4.43 eV all of them do, a spread of 0.12 eV. The first polarisation lies at 25° from a and the last at 33° from c, 78° apart.", "Up to 11 eV, the mean ε₂, smoothed by 0.1 eV, has peaks of 7.1 at 7.4 eV and 7.6 at 8.3 eV.", "The onsets share the error of HSE06's gap. In our tests on crystals other than halides to which it gave 4 to 6 eV, HSE06 missed 14 measured band gaps by 0.4 eV on average, nearly always too narrow, and 28 edges of absorption by as much, either way.", "The remaining notes are on the crystal's structure and ground state.", "Started from a learned potential's guess instead, DFT relaxes the crystal into another form, with space group P2_1/c and 25.17 Å³ per atom, which is 10 meV per atom lower, and which the energy above the hull doesn't count."]}, "run_times": {"this_property": ["HSE06 single point with band energies (20 atoms, 18 k-points, bands at 10 k-points): 42 s on 16 vCPUs (Intel Xeon).", "r²SCAN+rVV10 single point with independent-particle optics (20 atoms, 36 k-points, 181 bands, k·p interpolation between the k-points): 49 s on 16 vCPUs (Intel Xeon).", "r²SCAN+rVV10 single point with independent-particle optics (20 atoms, 36 k-points, 1 k-point for the optics, 68 empty bands): 19 s on 16 vCPUs (Intel Xeon).", "Together these used 29 vCPU-minutes."]}}